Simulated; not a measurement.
{"formula": "Sc2Se2S", "space_group": "C2/m", "property": "spin–orbit splittings at the band edges", "method": {"name": "r²SCAN with spin–orbit coupling", "program": "dft", "known_error": "In our tests on 11 semiconductors with no atom heavier than tellurium, r²SCAN's split-off energies were typically 5% under the measured ones (in Carrier and Wei, arXiv:cond-mat/0403409), while its gaps are usually too narrow, and its spin splittings have had only one test against measurement (Sakano et al., arXiv:1205.3005)."}, "notes": ["The bands, and so the gap, were made self-consistent with spin–orbit coupling, with no atom moved.", "The crystal has an inversion, which with time reversal keeps every level twofold, so no band's spins are split.", "Coordinates of k are in the reciprocal axes of the conventional cell.", "The remaining notes are on the crystal's structure and ground state.", "The gap in r²SCAN is typically 20 to 30% too narrow, by our tests."], "values": {"r²SCAN_gap_without_the_coupling_eV": 1.2, "r²SCAN_gap_with_the_coupling_eV": 1.13, "valence_top_at": "Γ", "conduction_bottom_at": "zone-boundary point k = (1, 0, 0)", "valence_split_off_energy_eV": 0.34, "valence_spin_splitting_meV": 0, "valence_spin_splitting_coefficient_α_eV_Å": 0, "conduction_spin_splitting_meV": 0, "conduction_spin_splitting_coefficient_α_eV_Å": 0}, "structure": {"cell": {"a": 12.146, "b": 5.434, "c": 7.76, "beta": 112.04}, "sites": [["Sc", "4i", 0.0078, 0, 0.279], ["Sc", "4i", 0.3284, 0, 0.9026], ["Se", "4i", 0.1663, 0, 0.0789], ["Se", "4i", 0.4914, 0, 0.756], ["S", "4i", 0.154, 0, 0.602]], "relaxed_in": "r²SCAN", "starting_structure": "a calculated one from the Alexandria database"}, "ground_state": {"method": "r²SCAN", "program": "dft", "energy_above_hull_meV_per_atom": 68, "magnetic_order": "none"}, "notes_on_the_results": {"notes": ["Without the coupling, the valence edge at Γ has three levels within 255 meV. With it, the second pair of levels there lies 161 meV lower than the first, and the third 462 meV lower. That fits one threefold level which the crystal field has split, with a split-off energy of 339 meV, though the levels' orbitals weren't examined.", "Without the coupling, the conduction edge isn't a threefold level that lies clear of the other bands, so it gets no split-off energy.", "The remaining notes are on the crystal's structure and ground state.", "Another structure of this formula, one from Alexandria in space group Immm, lies 33 meV per atom below the crystal."]}, "run_times": {"this_property": ["r²SCAN+SOC single point with band energies (10 atoms, 36 k-points, with a search for the band edges over many further k-points): 16 s on 16 vCPUs (AMD EPYC)."]}}